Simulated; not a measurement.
{"formula": "AcCl3", "space_group": "P6_3/m", "property": "point defect", "of": {"defect": "Hf on Ac's site"}, "method": {"name": "r²SCAN+rVV10 supercell at one k-point, searched from several starting structures in PBEsol, corrected for its size, and set against HSE06's band edges", "program": "VASP 6.6.1, with our DFT code for the band edges and the permittivity, and pydefect 0.10.1 for the correction", "known_error": "Twenty donors' levels were 0.15 eV from measured ones on average, but the seven deeper than 0.1 eV were 0.4 off and the worst 1.4; formation energies were 0.5 eV off for Schottky and Frenkel pairs, nearly all in halides, and a like calculation of neutral oxygen vacancies was 0.8 eV off."}, "notes": ["Charges from +2 to −3 were calculated, in a supercell of 48 atoms whose images lie 11.9 Å apart. There, at one mean-value k-point, away from Γ, VASP relaxed 28 defect structures with PBEsol, and then, with r²SCAN+rVV10, the best at each charge that the defect held. A relaxation stops, often at its first step in the second functional, once it is predicted to gain under 4 meV more in the first or 8 meV in the second, and that gain is counted. One that runs out of steps may have up to 50 meV left. The size correction (after Kumagai and Oba) uses a static permittivity of 7.0 to 9.3 by axis.", "Spin–orbit coupling is left out, though it is strong in the 5d shell of Hf, so any level or spin that involves that shell is less sure.", "The remaining notes are on the crystal's structure and ground state.", "The gap of a halide in r²SCAN+rVV10 is typically 25 to 35% too narrow, by our tests."], "caution": "Some of these results are doubtful; see the notes after them.", "values": {"host_band_gap_eV": 6.37, "stable_charges": [1, 0, -1, -2], "further_charges_may_be_stable": true, "transition_levels": [{"charges": "+1/0", "above_valence_band_eV": 3.98, "below_conduction_band_eV": 2.4}, {"charges": "0/-1", "above_valence_band_eV": 5.48, "below_conduction_band_eV": 0.89}, {"charges": "-1/-2", "above_valence_band_eV": 6.06, "below_conduction_band_eV": 0.31}], "formation_energy_with_fermi_level_at_valence_band_top_eV": {"+1": -1.99, "0": 1.98, "-1": 7.46, "-2": 13.52, "-3": 20.01}, "formation_energy_with_fermi_level_in_mid_gap_eV": 1.19, "growth_for_these_energies": {"favours_the_defect": "most", "chemical_potentials_from_elements_at_0_K_eV": {"Hf": -0.47, "Ac": -4.07}, "in_equilibrium_with": ["solid HfCl (structure by analogy)", "solid HfCl₄ from the Materials Project"]}, "unpaired_electrons": {"+1": 0, "0": 1, "-1": 2, "-2": null}, "capture_of_a_carrier": {"charge_before": 0, "captures": "hole", "zero_phonon_line_eV": 3.98, "relaxation_energy_eV": 0.73, "mean_phonon_energy_meV": 28, "huang_rhys_factor": 26.4, "classical_barrier_to_nonradiative_capture_eV": 3.63, "emission_peak_if_radiative_eV": 3.25, "emission_width_at_300_K_eV": 0.48}}, "structure": {"cell": {"a": 7.615, "c": 4.553}, "sites": [["Ac", "2c", "1/3", "2/3", 0.25], ["Cl", "6h", 0.3861, 0.0867, 0.25]], "relaxed_in": "r²SCAN+rVV10", "starting_structure": "a measured one from the Crystallography Open Database"}, "ground_state": {"method": "r²SCAN+rVV10", "program": "our DFT code", "energy_above_hull_meV_per_atom": 0, "magnetic_order": "none"}, "notes_on_the_results": {"notes": ["Aligned by the mean electrostatic potential, HSE06's valence-band top lies 0.57 eV below r²SCAN+rVV10's, and its conduction-band bottom 0.22 eV above r²SCAN+rVV10's, whose gap is 5.58 eV with the supercell's settings. These values leave out spin–orbit coupling, which narrows the ground state's gap by 0.05 eV. Unless it is said below, a deep level stays put while those edges move, so its depth changes by that edge's shift.", "At a charge of +1, it has 9 Cl at 2.70 to 2.79 Å, where Ac had 9 Cl at 3.02 to 3.04 Å. At a charge of 0, with one unpaired electron and 95% of the atoms' spin on one Hf, it has 8 Cl at 2.67 to 2.79 Å, where Ac had 9 Cl at 3.02 to 3.04 Å (of which 1 Cl is now 3.78 Å away), and lies 0.4 Å off the site. At a charge of +2, with one unpaired electron and 63% of the atoms' spin on seven Cl, it has 9 Cl at 2.65 to 2.85 Å, where Ac had 9 Cl at 3.02 to 3.04 Å. At a charge of −1, with two unpaired electrons and 88% of the atoms' spin on one Hf, it has 6 Cl at 2.57 to 2.76 Å, where Ac had 9 Cl at 3.02 to 3.04 Å (of which 3 Cl are now 4.08 to 4.11 Å away), and lies 1.0 Å off the site. At a charge of −2, with three unpaired electrons and 79% of the atoms' spin on one Hf, it has 6 Cl at 2.64 to 2.81 Å, where Ac had 9 Cl at 3.02 to 3.04 Å (of which 3 Cl are now 4.23 to 4.25 Å away), and lies 1.2 Å off the site.", "At a charge of 0 the defect can capture a hole from the valence-band top, which frees 3.98 eV. The atoms then move, by 8.0 amu^½ Å in mass-weighted distance, and give 0.73 eV to phonons, so the emission peaks at 3.25 eV. Of that relaxation, 0.35 eV is the correction for the cell's size, mostly for the ions' polarisation beyond it. The motion and its forces are only those within the cell. By the forces that set off that motion, the phonons' mean energy is 28 meV, and so the Huang–Rhys factor is 26. That makes the band 0.33 eV wide at half its height in the cold, and 0.48 eV at 300 K. The two states' parabolas cross 3.6 eV up, which is the classical barrier to capture without light. Any error in HSE06's gap passes into these energies. Stiff modes rule the phonons' mean energy, so the Huang–Rhys factor is a lower bound. This isn't the light of a transition within Hf's own d or f shells, which wasn't calculated. The hole is taken from its band's edge, though by this method it first traps itself in this crystal, by 0.78 eV, which would lower the zero-phonon line by as much. In our tests in GaN, this method's emission peaks were 0.15 to 0.9 eV too low.", "Where Hf has a partly filled d or f shell, its levels are less sure, since r²SCAN misplaces such a shell. The spin isn't settled, since with one unpaired electron the charge of −2 lies only about 0.02 eV higher than with three.", "At a charge of +2, but for the move of the valence-band top to HSE06's, holes are bound hardly more deeply than in the perfect crystal, if at all, and may lie on the host. So that charge isn't counted. Whether a charge more positive than +1 is stable isn't known, since that turns on an energy that this method can't give.", "These numbers aren't settled, and are only for information. With the Fermi level at the valence-band top, the formation energy came out at −2.12 eV at a charge of +2. Counted from the valence-band top, the runs put the level (+2/+1) at 0.13 eV.", "Cl₂ is taken as no richer than at 1000 K and 1 bar, and all else is at 0 K. With the Fermi level less than 1.99 eV above the valence-band top its energy is below zero, so it would form until it had pushed the Fermi level back.", "The size correction reaches 2.1 eV, so the energy at a charge of −3 is less sure. Each charge's spin was chosen at a k-point that splits degenerate levels, and in PBEsol unless another came close there, so a higher one may be the true one. Only the nearest neighbours are listed, so longer bonds may be left out. HSE06 often makes so wide a gap too narrow, by a few tenths of an eV or, in the widest, by over 2 eV, so levels may lie further from one edge or both than is given, and one just inside the true gap may be missed. The edges' error also passes into the formation energies of charged states, and of those with a shallow or localised carrier.", "The remaining notes are on the crystal's structure and ground state.", "Learned potentials relaxed some other structures of this formula and put them higher, and DFT didn't calculate them, so one may still be lower."]}, "run_times": {"this_property": ["Our DFT code, r²SCAN single point, 2 runs (8 atoms): 4 s (45 k-points) and 9 s (200 k-points) on 4 vCPUs (AMD EPYC).", "Our DFT code, r²SCAN single point with band energies, 3 runs (8 atoms): from 4 s (45 k-points, bands at 11 k-points) to 10 s (112 k-points, bands at 4 k-points) on 4 vCPUs (AMD EPYC), summing to 23 s.", "Our DFT code, HSE06 single point with band energies (8 atoms, 36 k-points, bands at 1 k-point): 40 s on 16 vCPUs (AMD EPYC).", "Our DFT code, r²SCAN DFPT Γ-point phonons, permittivity and Born charges with their ground state (8 atoms, 45 k-points, 96-point k-mesh for the field's response in a reduced basis, 640-point k-mesh for the sum of the electric susceptibility): 2.0 min on 16 vCPUs (AMD EPYC).", "pydefect, finite-size charge corrections, 33 runs: 2 s each on 4 vCPUs (Intel Xeon), summing to 66 s.", "Its runs, timed or not, include those on the perfect crystal, and any on an element, but not those behind its hull of competing phases."]}}